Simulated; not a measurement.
{"formula": "Ba2Cu2P2Te2O13", "space_group": "C2/c", "property": "lattice thermal conductivity", "of": {"temperature_K": 600}, "method": {"name": "the phonons' Boltzmann equation with three-phonon, four-phonon and isotope scattering but none by spins, and wave-like tunnelling between branches, on forces from r²SCAN", "program": "The DFT code, phono3py 4.13 and FourPhonon 1.3, with our own scripts for the force constants", "known_error": "In our tests near 300 K, some in PBEsol, crystals that were too anharmonic for this method or had imaginary modes came out at 0.3 to 4 times the measured value."}, "notes": ["The forces are those of the ferrimagnetic state that was calculated, at 0 K. Heat that the spins carry is left out, and so is their scattering of phonons. That scattering would lower the lattice's part, above all where the spins are disordered. In our test at 300 K, MnF₂, MnO and MnTe, and NiO and Fe₂O₃ with a U, came out at 0.7 to 1.4 times their measured conductivities, but Cr₂O₃ at 3.4 times.", "An element's sites are numbered in the order in which the structure lists them.", "Wavevectors q are in the reciprocal axes of the conventional cell.", "The values leave out spin–orbit coupling.", "The remaining notes are on the crystal's structure and ground state.", "r²SCAN can choose the wrong magnetic order, or give one to a crystal that really has none."], "caution": "Some of these results are doubtful; see the notes after them.", "values": {"conductivity_W_per_m_K": null}, "structure": {"cell": {"a": 17.657, "b": 7.375, "c": 9.192, "beta": 99.95}, "sites": [["Ba", "8f", 0.1439, 0.1304, 0.6069], ["Cu", "4c", 0.25, 0.25, 0], ["Cu", "4e", 0, 0.1923, 0.25], ["P", "8f", 0.1637, 0.3325, 0.2676], ["Te", "8f", 0.0587, 0.3459, 0.9293], ["O", "4e", 0, 0.7821, 0.25], ["O", "8f", 0.0001, 0.2074, 0.46], ["O", "8f", 0.1109, 0.1679, 0.2879], ["O", "8f", 0.1155, 0.4705, 0.1627], ["O", "8f", 0.1413, 0.1878, 0.9297], ["O", "8f", 0.1962, 0.4131, 0.4177], ["O", "8f", 0.2316, 0.2573, 0.1993]], "relaxed_in": "r²SCAN", "starting_structure": "a measured one from the Crystallography Open Database"}, "ground_state": {"method": "r²SCAN", "program": "dft", "energy_above_hull_meV_per_atom": 0, "magnetic_order": "ferrimagnetic"}, "notes_on_the_results": {"notes": ["The conductivity isn't settled, since at 600 K the calculated widths of its phonons are on average 8.3% of their frequencies, and we trust this perturbation theory only up to 8%. The fitted force constants give no imaginary phonon.", "The solution itself came to 0.95 W/(m K), as a mean over directions. That and the figures below may be far off, and count as no values. In our tests, crystals that were too anharmonic mostly came out at 0.4 to 0.9 times their measured conductivities, but CuI at 4 times. The force constants were fitted to the forces in 70 randomly displaced supercells, with Born charges found by perturbation theory with PBEsol+U, on the crystal as relaxed in that, with a U of 7 eV on Cu.", "By direction, the solution came to 1.34 W/(m K) along a, 0.43 along b and 1.10 along c.", "The heat capacity is 2.66 MJ/(m³ K). In displacements as large as classical thermal motion's, the cubic forces are 21% of the harmonic ones. The strongest bonds set that figure, which says little of a loosely held atom. Over all the modes, most of which carry little heat, the phonons' widths are on average 8.3% of their frequencies. Four-phonon collisions make 30% of the scattering of those that carry the heat.", "Half of the heat is carried by phonons below 42 cm⁻¹, and nine tenths below 253, in a spectrum that reaches 1109 and whose widest gap runs from 750 to 923. Half is carried by free paths of over 3.1 nm, in modes that hold 0.64% of the heat capacity. Half is carried by phonons that are faster than 2.0 km/s, and half by those that live longer than 1.4 ps. These medians follow whichever modes still carry the heat, so more scattering can raise them. Those figures are of the mean over directions. In the worst one, half of the heat is carried by modes that hold 0.16% of the heat capacity, and the carriers' velocities have a median component that way of 1.4 km/s, and their lifetimes a median of 3.4 ps. In the best, those are 0.29%, 1.8 km/s and 2.1 ps.", "By frequency, in steps of 50 cm⁻¹ from zero, the shares of the heat are 61, 16, 7, 4, 2, 1, 1, 1 and 2%, with 5% above 450. By branch, counted from the lowest at each wavevector, the first 6 carry 21, 21, 19, 4, 2 and 2%, and the other 120 together 31%.", "These are the 8 modes with the largest shares of the heat on this mesh of 90 wavevectors, each with its number of equivalent wavevectors, its frequency, speed and lifetime, and their joint share: branch 3 at q = (1/3, 0, 0), ×2, 37 cm⁻¹, 5.4 km/s, 4.8 ps, 6.7%; branch 3 at q = (1/3, 1/5, 0), ×4, 44 cm⁻¹, 4.3 km/s, 2.3 ps, 5.8%; branch 1 at q = (1/3, 0, 0), ×2, 11 cm⁻¹, 2.0 km/s, 28 ps, 5.3%; branch 2 at q = (1/3, 0, 0), ×2, 21 cm⁻¹, 3.1 km/s, 9.1 ps, 4.3%; branch 3 at q = (0, 1/5, 0), ×2, 30 cm⁻¹, 3.1 km/s, 4.1 ps, 3.3%; branch 2 at q = (1/3, 1/5, 0), ×4, 26 cm⁻¹, 2.4 km/s, 3.5 ps, 2.6%; branch 2 at q = (0, 1/5, 0), ×2, 20 cm⁻¹, 2.1 km/s, 6.6 ps, 2.4%; branch 2 at q = (0, 1/5, 1/3), ×4, 40 cm⁻¹, 2.9 km/s, 1.8 ps, 2.4%. The modes nearest Γ also stand for the longer waves that the mesh misses, so their shares, and those of the lowest frequencies, depend on the mesh. The four-phonon rates are sampled at random, so the lifetime and share of a mode that is scattered mostly that way can be far off.", "It would be 17% higher without four-phonon scattering, the same with one isotope of each element, and the same by relaxation times, which treat every collision as resisting the flow. Tunnelling between modes gives 64% of it, or 0.61 W/(m K), which is left out of the shares of the heat above. Our own correction for the longest sound waves, which phono3py's mesh samples poorly, gives 4% of the conductivity. In grains of 100 nm, whose walls scatter every phonon, it is 0.93 W/(m K), or 98% as much. That includes 0.61 W/(m K) of tunnelling, which was calculated again with the walls' scattering added to the modes' widths. Of the heat in those grains, tunnelling aside, half is carried below 44 cm⁻¹ and nine tenths below 278, and the lowest three branches carry 58%. With tunnelling, the conductivity within such a grain is 1.29 W/(m K) along a, 0.41 along b and 1.08 along c. Tunnelling isn't calculated again for the mean values without four-phonon scattering and with one isotope of each element, but is held at 0.61 W/(m K).", "By the fitted force constants, the lowest optical mode at Γ is 56 cm⁻¹, with 39% of its kinetic energy on Cu (36% on Cu1), 32% on O (12% on O4) and 14% on Te; and the lowest mode of the waves that double the cell, at the zone-boundary point q = (1, 0, 0), is 11 cm⁻¹, with 31% of its kinetic energy on Ba, 24% on O, 23% on Te and 15% on Cu. Under 40 cm⁻¹ the fit can be off by tens of cm⁻¹, and can hide a weak instability. A mode can be low because its atoms are heavy, so these shares needn't show which atom is held most loosely.", "At 600 K its phonons are strongly damped. Heat then also shifts their frequencies, which is left out, and can change the value by a third or more.", "In its harmonic spectrum, by frozen waves, a mode at Γ or on the zone's boundary is too soft, beside the calculation's noise, to be sure of its frequency or that it's real.", "The remaining notes are on the crystal's structure and ground state.", "Its opposed Cu moments are equal, as in an antiferromagnet, and it counts as ferrimagnetic only because no symmetry relates their sites.", "Without a U, the gap in r²SCAN of a compound with moments on an open d shell can be several times too narrow."]}, "run_times": {"this_property": ["Drawing of randomly displaced supercells: 5 s on 4 vCPUs (AMD EPYC).", "r²SCAN single point, 74 runs (spin-polarised): from 37 s (126 atoms, 4 k-points) to 3.8 min (210 atoms, 2×2×2 k-mesh) on 16 vCPUs (AMD EPYC), summing to 1.9 h.", "PBEsol+U single point, 3 runs (42 atoms, spin-polarised): from 17 s (18 k-points) to 33 s (64 k-points) on 16 vCPUs (AMD EPYC), summing to 70 s.", "PBEsol+U search for the lowest filling of the orbitals (42 atoms, 6 k-points, spin-polarised, light settings): 55 s on 4 vCPUs (AMD EPYC).", "PBEsol+U relaxation (42 atoms, 18 k-points, spin-polarised, 9 steps): 40 s on 16 vCPUs (AMD EPYC).", "PBEsol+U single point with band energies, 2 runs (42 atoms, 64 k-points, spin-polarised): 38 s (bands at 14 k-points) and 60 s (bands at 52 k-points) on 16 vCPUs (AMD EPYC).", "PBEsol+U DFPT permittivity and Born charges with their ground state (42 atoms, 30 k-points, further k-points of its own for the field's response, spin-polarised): 2.4 min on 16 vCPUs (AMD EPYC).", "phono3py and FourPhonon, phonon Boltzmann transport with three-phonon scattering and randomly sampled four-phonon processes, after a fit of force constants to given forces (42 atoms, 90 three-phonon q-points): 12 min on 16 vCPUs (AMD EPYC).", "Together these used 36 vCPU-hours."]}}